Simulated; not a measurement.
{"material": "amorphous SiO₂/largely crystalline HfO₂ with an oxide layer of 50% Rb and 50% Ta", "family": "dipole layers between amorphous silica and largely crystalline hafnia", "design": {"dopant": "Rb", "codopant": "Ta", "share": 50}, "added_cations_1e14_per_cm2": {"Rb": 3.63, "Ta": 3.63}, "method": "Learned potentials made this structure. NEP89 quenched the two films, and PET-MAD relaxed them, and then, with every mass set to 25 u, melted the middle of the stack at 5000 K, held it at 3200 K for 4.5 ps, cooled it to 1400 K in 9 ps and then to 100 K, and relaxed it. r²SCAN at 500 eV (PAW, Γ point, dipole correction) then relaxed it for up to 12 steps, towards 0.12 eV/Å. Atoms tagged 0 stayed where the potentials put them, and those tagged 2 moved as one body. The undoped stacks' and crystalline oxides' values were calculated beforehand in the DFT code, with the same PAW files. A threshold shift is the vacuum step of a blank, which is the same stack with a layer of HfO₂, less this stack's.", "check_against_measurements": "This method missed its check: for six elements, differences between mean shifts were 0.32 V off, where 0.25 was allowed and predicting no change gives 0.44. That supports a large change's direction, and not its size. The other quantities are unchecked. No measured shift was compared for Rb.", "limits": "There is no silicon channel, gate metal or fixed charge, and the layer was put at the interface by hand. The potentials have no explicit long-range electrostatics. PET-MAD's energies favour large dipoles more than r²SCAN's do, so it probably exaggerates differences between layers. The slab's free faces can set its gap. The melt's height is fixed by an assumed volume for each oxide, which the added thickness mostly repeats.", "note": "This is one small glass. Its step scatters from glass to glass by 0.6 to 1.2 V, depending on the layer, so only the mean of many is a prediction. A state's shares are as the DFT code divides it among the atoms, and another division would give other shares.", "zero_of_the_shifts": "The blank only adds HfO₂ to HfO₂, which should shift nothing, yet its vacuum step lies 0.26 ± 0.05 V from that of the stack with no layer, for an unknown cause. So the zero of these shifts is unsure by about that much, and those from the blank were mostly more negative than the measured ones.", "threshold_shift_of_all_cells_V": {"mean": -1.18, "standard_error": 0.084, "cells": 128, "mean_from_the_stack_with_no_layer": -0.916}, "r2SCAN": {"vacuum_step_hafnia_less_silica_eV": 0.146, "slab_gap_eV": 3.789, "highest_filled_state_shares": {"Si": 0.06, "O": 0.93, "Hf": 0.0, "Rb": 0.01, "Ta": 0.0}, "lowest_empty_state_shares": {"Si": 0.06, "O": 0.43, "Hf": 0.06, "Rb": 0.02, "Ta": 0.43}, "threshold_shift_V": -1.941, "largest_force_left_eV_per_angstrom": 0.08, "dopants": {"Rb": {"effective_coordination_number": 7.37, "oxygen_bond_angstrom": 3.058, "share_of_its_oxygens_on_Si": 0.59, "share_of_its_oxygens_on_Hf": 0.28}, "Ta": {"effective_coordination_number": 4.47, "oxygen_bond_angstrom": 1.9, "share_of_its_oxygens_on_Si": 0.13, "share_of_its_oxygens_on_Hf": 0.6}}, "Si_O_Si_bridges": 46, "oxygens_on_one_Si": 4, "O_O_bonds": 0}, "structure_from_the_learned_potentials": {"cell_angstrom": [10.5, 10.5, 30.0], "elements": "Si O O Si O O Si O O O O O O O O O O O Si Si O Si O O O O Si Si O O Si O O Si Si O Si O Si Si O O O O Si Si O O O O O O O Si Si O O O Si Si Si O O Si O O O Si O O O Si O O O O Hf O O O O Hf O O O O Hf O O O O O O Hf O Hf O O Hf O O O O Hf Hf Hf Hf Hf O Hf Hf Hf Hf O Hf Hf Hf O Hf O O O O Hf O Hf O O O O O O O O O O Hf O O Hf O Hf O O Rb Rb O O O Rb O Ta O O O O O Ta O Rb Ta O Ta O", "tags": "00100110100011011001000010011011101100100111100001101101110010010111010111121121111211222212122221221222112121112122112211122111221212221122211211111111111111111111", "positions_angstrom": [[9.808, 4.388, 6.234], [6.827, 3.411, 8.028], [10.258, 6.712, 12.668], [0.954, 9.727, 6.682], [6.502, 7.398, 5.686], [4.847, 6.852, 10.187], [3.013, 4.548, 9.477], [2.878, 5.903, 8.59], [8.077, 7.256, 10.063], [0.759, 0.532, 5.696], [5.803, 4.938, 6.238], [9.678, 7.114, 7.69], [4.884, 6.157, 12.958], [4.442, 1.281, 11.752], [9.866, 4.404, 7.849], [2.989, 8.383, 9.388], [9.519, 0.053, 16.722], [4.779, 7.23, 7.523], [6.358, 0.833, 6.67], [8.701, 0.197, 11.442], [8.28, 4.0, 5.84], [10.03, 7.358, 6.126], [0.396, 3.266, 5.742], [7.738, 0.859, 7.568], [6.638, 4.82, 10.136], [0.888, 8.255, 6.0], [6.811, 3.658, 6.432], [10.351, 8.33, 12.438], [2.77, 9.972, 11.501], [4.859, 0.7, 7.386], [10.372, 4.093, 9.328], [2.894, 7.354, 11.828], [6.379, 2.716, 12.934], [3.263, 0.778, 7.82], [5.899, 3.598, 9.33], [3.412, 4.872, 11.015], [3.914, 7.117, 8.866], [10.159, 9.804, 7.704], [6.045, 1.812, 11.75], [6.037, 6.415, 6.881], [4.265, 3.652, 8.847], [7.848, 5.629, 18.507], [6.131, 2.256, 10.171], [1.498, 4.006, 9.385], [4.125, 6.251, 11.618], [0.844, 1.93, 6.546], [7.196, 6.24, 8.04], [6.655, 10.052, 5.689], [10.175, 5.834, 5.56], [1.727, 1.959, 11.534], [9.484, 5.218, 10.084], [2.39, 1.992, 7.109], [0.724, 8.51, 11.052], [2.997, 1.019, 11.06], [7.415, 8.677, 6.083], [9.015, 9.222, 12.079], [10.016, 2.74, 10.143], [3.18, 0.983, 9.427], [9.21, 0.554, 8.215], [8.287, 7.394, 8.458], [0.146, 2.487, 11.625], [6.299, 2.237, 5.825], [8.869, 8.301, 5.438], [2.328, 8.537, 10.901], [10.222, 1.77, 7.746], [9.719, 1.259, 12.163], [7.109, 0.476, 11.72], [7.976, 5.644, 10.567], [7.6, 8.695, 7.725], [8.931, 0.229, 9.797], [2.43, 9.941, 7.35], [9.533, 5.259, 12.876], [8.286, 3.434, 19.916], [9.977, 5.588, 20.767], [9.16, 5.065, 14.418], [6.288, 9.044, 24.55], [6.45, 4.252, 19.116], [4.484, 5.071, 18.874], [2.79, 9.046, 24.552], [0.702, 3.251, 19.726], [2.726, 0.061, 20.902], [7.716, 1.494, 16.923], [6.673, 3.069, 17.467], [4.535, 6.641, 22.548], [8.655, 8.348, 18.421], [6.623, 7.465, 16.64], [4.533, 2.643, 24.124], [9.786, 6.605, 24.509], [1.037, 9.365, 22.739], [2.787, 3.792, 24.562], [9.605, 2.981, 17.532], [6.284, 1.35, 24.495], [3.085, 2.524, 20.253], [2.787, 10.48, 23.019], [1.029, 1.395, 22.539], [6.289, 10.481, 23.022], [4.533, 1.39, 22.538], [0.536, 8.562, 19.71], [9.788, 10.485, 23.025], [9.788, 9.048, 24.557], [1.168, 5.595, 18.747], [4.538, 9.363, 22.733], [8.037, 1.394, 22.543], [4.538, 7.897, 24.129], [1.242, 1.489, 20.438], [7.768, 1.591, 20.498], [1.034, 2.643, 24.129], [2.606, 4.163, 19.166], [6.282, 3.792, 24.552], [1.099, 6.779, 20.431], [9.832, 9.964, 18.822], [9.736, 4.567, 18.984], [8.04, 7.897, 24.129], [5.666, 7.919, 19.381], [6.285, 5.232, 23.028], [2.785, 5.232, 23.034], [4.64, 6.581, 20.363], [5.923, 2.5, 20.058], [1.037, 7.899, 24.134], [9.785, 1.352, 24.5], [6.141, 5.321, 20.894], [8.129, 0.68, 18.777], [4.277, 10.405, 18.768], [9.787, 5.235, 23.035], [8.04, 6.643, 22.547], [2.524, 9.246, 18.641], [9.794, 0.524, 20.708], [6.312, 0.17, 20.946], [8.038, 4.117, 22.742], [8.041, 9.366, 22.736], [2.749, 5.42, 20.902], [2.787, 6.604, 24.505], [9.362, 7.98, 15.779], [2.783, 1.35, 24.49], [1.036, 4.118, 22.747], [6.29, 6.601, 24.5], [5.564, 8.986, 17.709], [2.621, 3.021, 17.485], [4.532, 4.114, 22.737], [8.035, 2.646, 24.129], [9.784, 3.794, 24.561], [4.536, 1.052, 20.4], [1.172, 0.424, 18.704], [1.033, 6.646, 22.551], [2.818, 6.626, 15.034], [4.786, 10.398, 14.281], [1.123, 8.718, 17.086], [2.948, 7.754, 19.882], [6.403, 0.038, 16.656], [5.833, 9.582, 9.812], [3.762, 8.547, 17.122], [2.19, 2.196, 15.864], [3.653, 2.318, 14.899], [9.641, 5.458, 16.913], [0.504, 8.948, 13.808], [8.464, 2.483, 15.273], [1.518, 0.444, 15.576], [8.346, 7.056, 17.165], [8.082, 5.453, 12.153], [6.076, 4.502, 14.692], [9.667, 3.797, 15.809], [0.909, 3.431, 15.163], [0.157, 9.433, 15.707], [10.435, 3.919, 12.421]]}, "structure_after_r2SCAN": {"cell_angstrom": [10.5, 10.5, 30.0], "elements": "Si O O Si O O Si O O O O O O O O O O O Si Si O Si O O O O Si Si O O Si O O Si Si O Si O Si Si O O O O Si Si O O O O O O O Si Si O O O Si Si Si O O Si O O O Si O O O Si O O O O Hf O O O O Hf O O O O Hf O O O O O O Hf O Hf O O Hf O O O O Hf Hf Hf Hf Hf O Hf Hf Hf Hf O Hf Hf Hf O Hf O O O O Hf O Hf O O O O O O O O O O Hf O O Hf O Hf O O Rb Rb O O O Rb O Ta O O O O O Ta O Rb Ta O Ta O", "tags": "00100110100011011001000010011011101100100111100001101101110010010111010111121121111211222212122221221222112121112122112211122111221212221122211211111111111111111111", "positions_angstrom": [[9.808, 4.388, 6.234], [6.827, 3.411, 8.028], [10.264, 6.653, 12.612], [0.954, 9.727, 6.682], [6.502, 7.398, 5.686], [4.862, 6.826, 10.164], [3.018, 4.549, 9.479], [2.878, 5.903, 8.59], [8.083, 7.216, 10.064], [0.759, 0.532, 5.696], [5.803, 4.938, 6.238], [9.678, 7.114, 7.69], [4.96, 6.154, 12.922], [4.497, 1.198, 11.728], [9.866, 4.404, 7.849], [3.034, 8.404, 9.35], [10.288, -0.352, 16.373], [4.779, 7.23, 7.523], [6.358, 0.833, 6.67], [8.734, 0.152, 11.427], [8.28, 4.0, 5.84], [10.03, 7.358, 6.126], [0.396, 3.266, 5.742], [7.738, 0.859, 7.568], [6.649, 4.771, 10.157], [0.888, 8.255, 6.0], [6.811, 3.658, 6.432], [10.411, 8.244, 12.266], [2.697, 9.963, 11.44], [4.859, 0.7, 7.386], [10.378, 4.079, 9.328], [2.932, 7.366, 11.783], [6.53, 2.857, 12.681], [3.263, 0.778, 7.82], [5.901, 3.563, 9.335], [3.412, 4.877, 11.015], [3.914, 7.117, 8.866], [10.159, 9.804, 7.704], [6.085, 1.784, 11.694], [6.037, 6.415, 6.881], [4.265, 3.652, 8.847], [8.723, 5.102, 18.039], [6.108, 2.162, 10.084], [1.502, 4.011, 9.375], [4.146, 6.251, 11.613], [0.844, 1.93, 6.546], [7.196, 6.24, 8.04], [6.655, 10.052, 5.689], [10.175, 5.834, 5.56], [1.781, 1.968, 11.519], [9.477, 5.173, 10.106], [2.39, 1.992, 7.109], [0.722, 8.35, 10.832], [3.03, 0.996, 11.057], [7.415, 8.677, 6.083], [9.06, 9.153, 11.997], [10.053, 2.711, 10.132], [3.201, 0.987, 9.419], [9.21, 0.554, 8.215], [8.287, 7.394, 8.458], [0.187, 2.443, 11.61], [6.299, 2.237, 5.825], [8.869, 8.301, 5.438], [2.327, 8.514, 10.841], [10.222, 1.77, 7.746], [9.789, 1.186, 12.111], [7.144, 0.434, 11.726], [7.978, 5.605, 10.601], [7.6, 8.695, 7.725], [8.922, 0.209, 9.78], [2.43, 9.941, 7.35], [9.55, 5.211, 12.908], [9.179, 2.955, 19.528], [10.862, 5.12, 20.383], [9.294, 4.904, 14.475], [7.18, 8.556, 24.194], [7.335, 3.766, 18.779], [5.363, 4.607, 18.51], [3.682, 8.559, 24.195], [1.573, 2.775, 19.327], [3.601, -0.419, 20.522], [8.459, 1.028, 16.562], [7.41, 2.575, 17.127], [5.426, 6.154, 22.191], [9.559, 7.83, 18.024], [7.504, 7.023, 16.258], [5.425, 2.156, 23.767], [10.678, 6.118, 24.152], [1.928, 8.878, 22.382], [3.678, 3.304, 24.205], [10.349, 2.551, 17.087], [7.176, 0.863, 24.138], [3.963, 2.025, 19.826], [3.679, 9.993, 22.662], [1.92, 0.908, 22.182], [7.18, 9.994, 22.665], [5.424, 0.903, 22.182], [1.422, 8.111, 19.404], [10.68, 9.998, 22.668], [10.68, 8.561, 24.2], [2.093, 5.161, 18.401], [5.429, 8.876, 22.376], [8.929, 0.907, 22.186], [5.43, 7.41, 23.772], [2.116, 1.028, 20.087], [8.659, 1.111, 20.142], [1.926, 2.156, 23.772], [3.498, 3.701, 18.817], [7.173, 3.304, 24.195], [1.995, 6.321, 20.096], [10.697, 9.467, 18.484], [10.642, 4.11, 18.619], [8.931, 7.41, 23.773], [6.549, 7.428, 19.027], [7.176, 4.744, 22.671], [3.677, 4.745, 22.678], [5.522, 6.102, 20.016], [6.812, 2.029, 19.742], [1.929, 7.412, 23.777], [10.676, 0.865, 24.143], [7.03, 4.846, 20.527], [8.976, 0.204, 18.408], [5.174, 9.924, 18.423], [10.678, 4.748, 22.678], [8.932, 6.156, 22.19], [3.389, 8.816, 18.354], [10.666, 0.034, 20.349], [7.204, -0.311, 20.587], [8.929, 3.63, 22.385], [8.932, 8.879, 22.38], [3.638, 4.935, 20.55], [3.679, 6.117, 24.148], [10.323, 7.491, 15.43], [3.674, 0.862, 24.133], [1.928, 3.631, 22.39], [7.182, 6.114, 24.143], [6.409, 8.474, 17.355], [3.36, 2.758, 17.02], [5.424, 3.627, 22.38], [8.926, 2.158, 23.772], [10.676, 3.307, 24.204], [5.438, 0.572, 20.052], [2.013, -0.007, 18.358], [1.924, 6.159, 22.194], [2.962, 5.932, 15.583], [5.151, 9.674, 14.095], [1.92, 8.386, 16.808], [3.83, 7.287, 19.555], [7.19, -0.446, 16.274], [5.831, 9.564, 9.813], [4.584, 8.049, 16.821], [2.85, 1.848, 15.463], [4.28, 1.978, 14.481], [10.67, 5.02, 16.589], [0.775, 8.952, 13.435], [9.133, 2.049, 14.885], [2.338, 0.027, 15.217], [9.237, 6.557, 16.743], [8.096, 5.421, 12.196], [6.296, 4.404, 14.688], [10.294, 3.404, 15.42], [1.511, 3.017, 14.708], [0.929, 9.092, 15.392], [10.444, 3.858, 12.435]]}, "run_times": ["melt and quench of 2 cells with the learned potential PET-MAD, 64 runs (164 atoms): 2,657 to 6,683 s each on 4 vCPUs (AMD EPYC, Intel Xeon).", "r²SCAN relaxation, 128 runs (164 atoms): 102 to 1,099 s each on 16 vCPUs (AMD EPYC, Intel Xeon).", "HSE06 single point, 4 runs (164 atoms): 450 to 1,037 s each on 16 vCPUs (AMD EPYC, Intel Xeon)."]}